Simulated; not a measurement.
{"formula": "ZrFeCo", "space_group": "Imma", "property": "magnetic ground state among collinear orders", "method": {"name": "r²SCAN", "program": "dft", "known_error": "On metals of V to Ni other than oxides and halides in our tests, it told rightly whether a magnet has a net moment or is an antiferromagnet in 82 of 96, made strong magnets' net moments 14% too large on average, and gave moments to 13 of 22 that have no magnetic order. Its competing phases and elements may have used any of our builds. Put on one zero, their energies agreed within 0.13 meV per atom in nine of ten, but about one magnetic run in fifty ended in another state."}, "notes": ["The moments are spins alone, and a site's is that within a sphere whose radius is about 0.4 of its atom's shortest bond.", "Moments that are too large can reverse the polarisation's sign, as they do in iron.", "r²SCAN puts the magnetic metals Cr, Fe and Co too low in energy beside many of their compounds, so one that has been made can seem unstable, most of all where that element is among its competing phases.", "In our tests r²SCAN made most magnetic metals' net moments too large, a few by over half. A weak moment can be several times too large, and even a large one may not be real."], "caution": "Some of these results are doubtful; see the notes after them.", "values": {"magnetic_order": "ferrimagnetic", "kind_of_order_is_decided_in_this_method": true, "net_moment_μB_per_formula_unit": 2.8, "magnetisation_T": 0.75, "site_moments_μB": {"Zr": -0.53, "Fe": 2.56, "Co": 1.37}, "spin_polarisation_at_fermi_level_percent": -14, "list_of_orders": [{"order": "parallel spins on Fe and Co with Zr opposed", "energy_meV_per_magnetic_atom": 0}, {"order": "spins opposed in none of the Fe–Fe pairs at 2.45 Å, 1/4 of the Co–Fe pairs at 2.47 Å and half of the Co–Co pairs at 2.56 Å", "energy_meV_per_magnetic_atom": 45}, {"order": "spins opposed in half of the Fe–Fe pairs at 2.45 Å, 1/4 of the Co–Fe pairs at 2.47 Å and half of the Co–Co pairs at 2.56 Å", "energy_meV_per_magnetic_atom": 129}, {"order": "spins opposed in all of the Fe–Fe pairs at 2.45 Å (no moment on Co)", "energy_meV_per_magnetic_atom": 173}]}, "structure": {"cell": {"a": 4.907, "b": 5.125, "c": 6.894}, "sites": [["Zr", "4e", 0, 0.25, 0.6227], ["Fe", "4c", 0.25, 0.25, 0.25], ["Co", "4a", 0, 0, 0]], "relaxed_in": "r²SCAN", "starting_structure": "a calculated one from the Materials Project"}, "ground_state": {"method": "r²SCAN", "program": "dft", "energy_above_hull_meV_per_atom": 47}, "notes_on_the_results": {"notes": ["By their coarse meshes of k-points, the list's energies can be several meV off.", "The polarisation is averaged over about 0.1 eV, and is negative since it favours the minority spin.", "This is the lowest state found from 14 collinear starts. The list's distances and energies, per Fe or Co atom, are from rougher runs with fewer k-points, on the structure relaxed from parallel spins. With the two compared states relaxed and with the full k-points, the best other state whose large spins aren't parallel lies 35 meV per Fe or Co atom higher. The list leaves out further states, from +152 up."]}}